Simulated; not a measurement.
{"material": "amorphous C₈₂H₁₈ at 1.945 g/cm³", "family": "covalent amorphous films", "design": {"base": "C", "second": "H", "second_percent": 18, "third": null, "third_percent": 0, "fourth": null, "fourth_percent": 0, "packing": 63}, "nominal_atomic_percent": {"C": 82.0, "H": 18.0}, "method": "One cell of this glass, which learned potentials quenched from the melt and DFT then relaxed. One cell's values scatter about the glass's. Springs hindered gas molecules from forming while it was hot, and where there is Si they also hinder any O from bonding to C or H. The density is an input. So fast a quench leaves far more dangling bonds than a real film has, and the composition may really crystallise or unmix. VASP then calculated the cells in r²SCAN+rVV10 at one k-point, without spin. A cell counts as relaxed if no force is over 0.15 eV/Å. A learned potential proposes how the ions follow a strain or a field, and directions in which it slides are pinned. That can leave one cell's modulus a fifth too high. The moduli are Voigt's averages, an upper bound. Neighbours are counted within 0.4 Å of the sum of their covalent radii but not across four-membered rings, and their means are over the atoms other than hydrogen. The mean bond length averages each kind of bond's median, and leaves out bonds to hydrogen. The formation energy is from the elements' crystals and molecules, whose runs had their own cutoff and k-meshes, with no correction. The electrons' responses are plain r²SCAN's. The spectrum is of independent electrons on a finer mesh, with the empty bands raised by HSE06's shift. The index is at 633 nm, from ε∞ in a finite field, with that spectrum's dispersion. A defect's absorption can pull a cell's index below √ε∞.", "check_against_measurements": {"summary": "Against measurements on deposited films, at their measured densities, this method's mean error, and its root-mean-square error in a change, were: Young's modulus 15% high and 31% (9 cases, and 4 with no value); index 31% high and 76% (10 cases, and 7 with no value); dielectric constant κ 4% low and 23% (13 cases, and 1 with no value). Over amorphous materials of all sorts, they were 1% high and 2% for 50 bond lengths, and 1% high and 13% for 53 coordination numbers. The index did no better than predicting no change. No formation energy or thermal conductivity was compared.", "properties": {"Young's modulus": {"bar": "missed, with an error in a change of 31%, against a bar of 22% and 143% for predicting no change", "least_change_taken_as_resolved": "37%"}, "dielectric constant κ": {"bar": "missed, with an error in a change of 23%, against a bar of 15% and 40% for predicting no change", "least_change_taken_as_resolved": "27%"}, "mean bond length": {"bar": "missed, with an error in a change of 2.7% among films, against a bar of 2% and 22% for predicting no change", "least_change_taken_as_resolved": "4%"}, "mean coordination number": {"bar": "missed, with an error in a change of 13% (15% among films), against a bar of 10% and 69% for predicting no change", "least_change_taken_as_resolved": "17%"}}, "failed": {"refractive index": "an error in a change of 76%, against a bar of 3.5% and 18% for predicting no change"}}, "atoms_in_the_cell": {"C": 91, "H": 20}, "density_g_per_cm3": 1.945, "youngs_modulus_gpa": 203.136, "mean_coordination": 3.209, "mean_bond_length_angstrom": 1.46, "formation_energy_ev_per_atom": 0.4, "pressure_gpa": -2.276, "bulk_modulus_gpa": 129.57, "shear_modulus_gpa": 81.995, "hse06_gap_between_levels_at_gamma_ev": 0.348, "failures": ["It gave no response to a field. Its gap in r²SCAN is under 0.25 eV, which is too narrow for a finite field."], "structure_from_the_learned_potential": {"cubic_cell_side_angstrom": 9.832, "positions_angstrom": {"C": [[0.507, 4.748, 0.689], [7.983, 5.817, 6.513], [8.787, 1.945, 7.748], [6.012, 0.18, 9.543], [0.276, 3.258, 3.3], [4.096, 8.819, 8.766], [2.53, 0.763, 7.061], [3.173, 9.816, 9.37], [9.106, 9.312, 6.314], [3.315, 9.348, 3.446], [1.178, 2.989, 7.345], [3.317, 3.426, 7.01], [2.478, 3.843, 1.949], [3.576, 7.921, 7.819], [4.71, 3.013, 7.39], [2.468, 3.292, 4.322], [8.131, 5.705, 1.389], [1.912, 8.785, 1.287], [7.394, 3.983, 8.079], [8.06, 1.793, 3.752], [2.327, 0.623, 8.524], [0.434, 1.02, 2.917], [7.512, 8.153, 7.511], [3.838, 4.17, 2.093], [4.07, 3.778, 9.584], [2.539, 5.732, 6.431], [5.936, 2.884, 4.982], [2.815, 9.72, 1.009], [4.445, 8.42, 3.428], [8.114, 3.491, 5.762], [6.297, 7.965, 8.118], [9.444, 2.072, 3.396], [2.593, 7.023, 5.813], [8.314, 4.856, 5.445], [5.719, 8.723, 3.022], [6.119, 0.324, 3.035], [3.611, 4.129, 4.612], [0.483, 5.948, 9.657], [7.567, 0.552, 3.124], [7.151, 2.28, 0.143], [1.834, 4.075, 0.701], [0.279, 2.049, 8.033], [4.668, 4.17, 0.957], [1.116, 6.225, 8.465], [0.992, 7.821, 1.295], [5.473, 2.298, 6.308], [8.004, 0.762, 8.159], [6.068, 4.442, 0.769], [0.032, 7.071, 0.719], [9.825, 9.592, 2.694], [8.591, 7.027, 1.396], [4.421, 4.61, 3.406], [2.678, 3.884, 9.411], [3.519, 4.651, 6.016], [9.337, 4.474, 3.096], [7.881, 8.064, 2.11], [8.019, 3.088, 7.156], [9.298, 4.817, 1.661], [6.557, 7.693, 2.541], [5.028, 3.597, 4.292], [4.869, 6.048, 3.235], [1.859, 1.448, 2.948], [8.409, 9.36, 2.598], [2.236, 3.96, 8.003], [5.649, 0.979, 6.442], [6.745, 5.375, 1.578], [1.082, 8.629, 2.555], [1.957, 1.145, 4.384], [7.409, 2.624, 4.688], [5.511, 8.85, 8.921], [5.096, 3.367, 8.644], [6.031, 6.344, 2.469], [2.096, 8.508, 3.738], [8.144, 7.242, 6.538], [2.357, 2.214, 6.585], [8.208, 9.437, 7.406], [2.603, 9.514, 6.198], [2.814, 8.152, 6.659], [7.448, 5.302, 7.719], [8.639, 5.198, 4.062], [1.924, 5.397, 7.638], [4.048, 7.097, 3.679], [2.613, 7.13, 4.267], [0.988, 1.147, 8.997], [2.16, 2.243, 5.164], [2.35, 9.665, 4.734], [6.511, 3.544, 9.299], [9.06, 8.018, 5.809], [3.069, 0.638, 2.34], [1.794, 3.086, 3.023], [7.088, 0.973, 9.226]], "H": [[5.256, 0.46, 7.293], [8.275, 6.164, 3.738], [9.689, 7.638, 5.017], [1.001, 7.246, 8.122], [6.17, 0.404, 5.688], [8.183, 2.555, 0.378], [2.008, 6.317, 3.862], [5.77, 0.805, 2.113], [3.897, 1.341, 2.293], [1.104, 1.678, 0.116], [7.191, 6.001, 8.497], [5.801, 7.045, 7.85], [6.65, 2.149, 1.098], [5.3, 0.643, 0.384], [4.507, 5.058, 6.275], [9.73, 0.28, 5.954], [5.578, 0.849, 3.82], [0.632, 3.571, 6.605], [0.369, 0.274, 9.233], [3.996, 6.925, 7.849]]}}, "structure_relaxed_by_dft": {"cubic_cell_side_angstrom": 9.832, "positions_angstrom": {"C": [[0.501, 4.736, 0.665], [7.959, 5.826, 6.517], [8.79, 1.942, 7.76], [6.001, 0.185, 9.543], [0.251, 3.282, 3.298], [4.087, 8.787, 8.78], [2.535, 0.772, 7.063], [3.175, 9.81, 9.366], [9.073, 9.353, 6.292], [3.305, 9.345, 3.427], [1.187, 3.004, 7.355], [3.343, 3.417, 7.016], [2.473, 3.851, 1.952], [3.59, 7.908, 7.841], [4.736, 2.998, 7.399], [2.477, 3.298, 4.328], [8.118, 5.716, 1.415], [1.924, 8.739, 1.292], [7.419, 3.991, 8.1], [8.055, 1.784, 3.742], [2.342, 0.639, 8.526], [0.428, 1.041, 2.876], [7.521, 8.161, 7.514], [3.838, 4.154, 2.094], [4.082, 3.783, 9.587], [2.594, 5.736, 6.441], [5.938, 2.861, 4.991], [2.793, 9.7, 0.997], [4.429, 8.411, 3.423], [8.103, 3.503, 5.776], [6.324, 7.967, 8.158], [9.428, 2.078, 3.363], [2.604, 7.037, 5.813], [8.251, 4.879, 5.452], [5.716, 8.711, 3.039], [6.116, 0.314, 3.03], [3.626, 4.136, 4.614], [0.471, 5.928, 9.625], [7.57, 0.55, 3.12], [7.172, 2.271, 0.171], [1.835, 4.095, 0.703], [0.283, 2.061, 8.042], [4.675, 4.165, 0.96], [1.094, 6.221, 8.434], [1.023, 7.736, 1.348], [5.483, 2.268, 6.312], [8.02, 0.762, 8.199], [6.085, 4.429, 0.784], [0.05, 7.025, 0.751], [9.83, 9.61, 2.646], [8.585, 7.027, 1.419], [4.426, 4.604, 3.406], [2.693, 3.911, 9.416], [3.574, 4.65, 6.026], [9.311, 4.5, 3.097], [7.879, 8.072, 2.101], [8.025, 3.092, 7.171], [9.288, 4.834, 1.659], [6.555, 7.689, 2.548], [5.039, 3.581, 4.284], [4.859, 6.039, 3.23], [1.848, 1.464, 2.954], [8.408, 9.369, 2.582], [2.254, 3.964, 8.002], [5.643, 0.944, 6.423], [6.733, 5.378, 1.581], [1.073, 8.61, 2.547], [1.978, 1.145, 4.383], [7.425, 2.624, 4.7], [5.534, 8.844, 8.95], [5.12, 3.353, 8.652], [6.027, 6.347, 2.463], [2.085, 8.51, 3.751], [8.132, 7.263, 6.534], [2.36, 2.22, 6.587], [8.206, 9.46, 7.395], [2.595, 9.513, 6.206], [2.802, 8.144, 6.66], [7.454, 5.317, 7.732], [8.57, 5.212, 4.057], [1.942, 5.399, 7.62], [4.025, 7.083, 3.665], [2.597, 7.131, 4.268], [0.995, 1.16, 9.008], [2.173, 2.239, 5.166], [2.341, 9.656, 4.74], [6.536, 3.53, 9.32], [9.024, 8.046, 5.787], [3.047, 0.634, 2.318], [1.78, 3.11, 3.035], [7.115, 0.964, 9.255]], "H": [[5.272, 0.411, 7.277], [8.195, 6.178, 3.739], [9.631, 7.67, 4.972], [0.975, 7.248, 8.101], [6.139, 0.363, 5.653], [8.208, 2.548, 0.404], [1.959, 6.334, 3.869], [5.784, 0.761, 2.082], [3.885, 1.333, 2.255], [1.114, 1.709, 0.122], [7.226, 6.008, 8.528], [5.832, 7.039, 7.894], [6.667, 2.142, 1.128], [5.26, 0.687, 0.331], [4.576, 5.046, 6.266], [9.688, 0.32, 5.906], [5.567, 0.863, 3.796], [0.641, 3.588, 6.613], [0.38, 0.283, 9.253], [4.101, 6.951, 7.785]]}}, "run_times": ["melt and quenches on learned NEPs in LAMMPS, and an anneal on PET-MAD-S 1.6, 6 runs (111 to 112 atoms): 5,737 to 7,498 s each on 4 vCPUs (AMD EPYC).", "r²SCAN+rVV10 relaxation in VASP, 5 runs (111 to 112 atoms): 191 to 812 s each on 16 vCPUs (AMD EPYC, Intel Xeon).", "r²SCAN response to a field in VASP, 2 runs (112 atoms): 935 to 3,145 s each on 16 vCPUs (AMD EPYC, Intel Xeon).", "a step, with no result, 2 runs: 6,762 to 9,021 s each on 16 vCPUs (AMD EPYC).", "r²SCAN+rVV10 force constants in VASP, 2 runs (112 atoms): 505 to 613 s each on 16 vCPUs (AMD EPYC).", "r²SCAN+rVV10 elastic constants in VASP, 5 runs (111 to 112 atoms): 555 to 1,205 s each on 16 vCPUs (AMD EPYC).", "HSE06 levels in VASP, 3 runs (111 to 112 atoms): 48 to 202 s each on 16 vCPUs (AMD EPYC, Intel Xeon).", "r²SCAN optical spectrum in VASP, 3 runs (111 to 112 atoms): 160 to 271 s each on 16 vCPUs (AMD EPYC, Intel Xeon).", "r²SCAN response to a field in VASP, with no result: 50 s on 16 vCPUs (AMD EPYC)."]}